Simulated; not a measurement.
{"formula": "ScNb5C6", "space_group": "C2/m", "property": "electric field gradients and quadrupole couplings", "method": {"name": "r²SCAN", "program": "dft", "known_error": "In our tests on 74 crystals, 83 quadrupole couplings of various elements lay typically 10% from the measured ones, and within 25% four times in five, though small ones can be far off."}, "notes": ["The gradients are for atoms at rest. Vzz is the tensor's principal value of largest size. A coupling is the size of eQVzz/h, for the isotope's tabulated quadrupole moment Q (Stone, IAEA, INDC(NDS)-0833, 2021). A site's number counts its element's sites in the structure's order."], "caution": "Some of these results are doubtful; see the notes after them.", "values": {"sites": {"Sc": {"Vzz_1e21_V_per_m2": -0.25, "asymmetry": 0.27, "isotope": "45Sc", "quadrupole_coupling_size_MHz": 1.35, "highest_NQR_line_MHz": 0.287}, "Nb1": {"Vzz_1e21_V_per_m2": 2.53, "asymmetry": 0.46, "Vzz_axis": "along b", "isotope": "93Nb", "quadrupole_coupling_size_MHz": 19.6, "highest_NQR_line_MHz": 3.21}, "Nb2": {"Vzz_1e21_V_per_m2": 1.6, "asymmetry": 0.06, "Vzz_axis": "at 59° to its shortest bond (to C)", "isotope": "93Nb", "quadrupole_coupling_size_MHz": 12.4, "highest_NQR_line_MHz": 2.06}, "Nb3": {"Vzz_1e21_V_per_m2": 1.56, "asymmetry": 0.18, "Vzz_axis": "along a", "isotope": "93Nb", "quadrupole_coupling_size_MHz": 12.1, "highest_NQR_line_MHz": 2.01}, "C1": {"Vzz_1e21_V_per_m2": -0.05, "asymmetry": 0.12}, "C2": {"Vzz_1e21_V_per_m2": -0.08, "asymmetry": 0.78}}}, "structure": {"cell": {"a": 5.506, "b": 9.533, "c": 5.51, "beta": 109.46}, "sites": [["Sc", "2a", 0, 0, 0], ["Nb", "2d", 0, 0.5, 0.5], ["Nb", "4g", 0, 0.3341, 0], ["Nb", "4h", 0, 0.1637, 0.5], ["C", "4i", 0.2525, 0, 0.7496], ["C", "8j", 0.2472, 0.3319, 0.7455]], "relaxed_in": "r²SCAN", "starting_structure": "a calculated one from the Alexandria database"}, "ground_state": {"method": "r²SCAN", "program": "dft", "energy_above_hull_meV_per_atom": 0, "magnetic_order": "none"}, "notes_on_the_results": {"notes": ["By Löwdin's projections, Nb1's d orbitals hold 3.89 electrons, and dxy + dx²−y² − (dxz + dyz)/2 − dz² is +0.08, with z along the axis of Vzz; Nb2's d orbitals hold 3.88 electrons, and dxy + dx²−y² − (dxz + dyz)/2 − dz² is +0.04, with z along the axis of Vzz; Nb3's d orbitals hold 3.88 electrons, and dxy + dx²−y² − (dxz + dyz)/2 − dz² is +0.04, with z along the axis of Vzz. These counts move charge from anions to cations, so they compare only between sites with like neighbours, and to about 0.03 electron. A positive imbalance makes Vzz more positive, but uneven p orbitals, which aren't counted, often outweigh it.", "At Sc, C1 and C2, a coarser mesh of k-points may change the gradient by up to a quarter, or by 0.04 × 10²¹ V/m² where it is small."]}, "run_times": {"this_property": ["r²SCAN single point with electric field gradients, 2 runs (12 atoms): 9 s (9×9×9 k-mesh) and 15 s (1,584 k-points) on 16 vCPUs (AMD EPYC).", "r²SCAN single point (12 atoms, 9×9×9 k-mesh): 12 s on 16 vCPUs (AMD EPYC).", "Together these used 9.6 vCPU-minutes."]}}